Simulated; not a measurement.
{"formula": "Mg2AuInSe4", "space_group": "I-42m", "property": "electronic permittivity and Born charges", "method": {"name": "HSE06 perturbation theory, with the ions held, on the structure from r²SCAN+rVV10", "program": "dft", "known_error": "In our tests of HSE06 on 19 crystals without moments, the electronic permittivity was typically 2% from the measured one, and at worst 35% too low."}, "notes": ["The indices and the reflectance, at normal incidence, hold well below the gap and above the vibrations, and the polarisability is by Clausius and Mossotti's relation. A single permittivity is a mean over directions, and the single index and the reflectance follow from the mean electronic permittivity. The principal indices are listed lowest first, and the birefringence is their spread.", "Tensors have x along a and y in the plane of a and b, and a Born tensor is that of the atom at its site's listed position, with a row for each direction of the field.", "The structure's stability wasn't tested in HSE06.", "The values leave out spin–orbit coupling."], "caution": "Some of these results are doubtful; see the notes after them.", "values": {"electronic_permittivity": 6.14, "refractive_index": 2.48, "principal_refractive_indices": [2.414, 2.511, 2.511], "birefringence": 0.097, "reflectance_below_the_gap": 0.181, "electronic_polarisability_Å3_per_formula_unit": 32.0, "electronic_permittivity_tensor": [[6.3, 0, 0], [0, 6.3, 0], [0, 0, 5.83]], "born_charges_e": [{"site": "Mg", "mean": 1.95, "tensor": [[1.85, 0.11, 0], [-0.11, 1.85, 0], [0, 0, 2.16]]}, {"site": "Au", "mean": 1.46, "tensor": [[1.56, 0, 0], [0, 1.56, 0], [0, 0, 1.26]]}, {"site": "In", "mean": 2.78, "tensor": [[2.93, 0, 0], [0, 2.93, 0], [0, 0, 2.49]]}, {"site": "Se", "mean": -2.04, "tensor": [[-2.05, -0.16, 0.29], [-0.16, -2.05, 0.29], [0.09, 0.09, -2.01]]}]}, "structure": {"cell": {"a": 6.027, "c": 11.69}, "sites": [["Mg", "4d", 0, 0.5, 0.25], ["Au", "2a", 0, 0, 0], ["In", "2b", 0, 0, 0.5], ["Se", "8i", 0.2478, 0.2478, 0.3719]], "relaxed_in": "r²SCAN+rVV10", "starting_structure": "a calculated one from the Alexandria database"}, "ground_state": {"method": "r²SCAN+rVV10", "program": "dft", "energy_above_hull_meV_per_atom": 84, "magnetic_order": "none"}, "notes_on_the_results": {"notes": ["Those differ slightly, which adds to the error of any difference between the runs, and can by itself fail a check.", "The field's first k-mesh was too coarse, so HSE06's response is from a finer one.", "Where the gap without exact exchange is narrow or closed, as it is here, HSE06's electronic permittivity can be far off.", "The remaining notes are on the crystal's structure and ground state.", "At its size, the gap in r²SCAN+rVV10 is typically 20 to 40% too narrow, by our tests, and can be under half the real one."]}, "run_times": {"this_property": ["HSE06 single point (8 atoms, 36 k-points): 18 s on 16 vCPUs (AMD EPYC).", "HSE06 DFPT permittivity and Born charges with their ground state (8 atoms, 36 k-points): 11 min on 16 vCPUs (AMD EPYC).", "r²SCAN DFPT permittivity and Born charges with their ground state (8 atoms, 36 k-points): 99 s on 4 vCPUs (AMD EPYC).", "r²SCAN DFPT permittivity and Born charges with their ground state (8 atoms, 5×5×5 k-mesh, 8×8×8 k-mesh for the density and further k-points of its own for the field's response): 1.9 min on 16 vCPUs (Intel Xeon).", "HSE06 DFPT permittivity and Born charges with their ground state (8 atoms, 147 k-points, further k-points of its own for the field's response): 6.1 min on 32 vCPUs (Intel Xeon).", "Together these used 6.8 vCPU-hours."]}}